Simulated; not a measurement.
{"formula": "Ba8Bi5Sb", "space_group": "I-4", "property": "electric field gradients and quadrupole couplings", "method": {"name": "r²SCAN+rVV10", "program": "dft", "known_error": "In our tests on 74 crystals, 83 quadrupole couplings of various elements lay typically 10% from the measured ones, and within 25% four times in five, though small ones can be far off."}, "notes": ["The gradients are for atoms at rest. Vzz is the tensor's principal value of largest size. A coupling is the size of eQVzz/h, for the isotope's tabulated quadrupole moment Q (Stone, IAEA, INDC(NDS)-0833, 2021, and for Bi arXiv:2503.19488). A site's number counts its element's sites in the structure's order. The gradients are calculated with harder PAW data than usual, which can change the gradients at elements other than Bi by about a tenth.", "Spin–orbit coupling is left out, which can move the gradients at and beside Bi and Sb. In our tests it moved some heavy elements' by next to nothing, and Bi's in Bi₂Se₃ by over half."], "caution": "Some of these results are doubtful; see the notes after them.", "structure": {"cell": {"a": 10.566, "c": 10.569}, "sites": [["Ba", "8g", 0.0728, 0.1796, 0.3015], ["Ba", "8g", 0.073, 0.325, 0.9511], ["Bi", "2a", 0, 0, 0], ["Bi", "8g", 0.1242, 0.2501, 0.6262], ["Sb", "2c", 0, 0.5, 0.25]], "relaxed_in": "r²SCAN+rVV10", "starting_structure": "a calculated one from the Alexandria database"}, "values": {"sites": {"Ba1": {"Vzz_1e21_V_per_m2": -5.11, "asymmetry": 0.26, "isotope": "137Ba", "quadrupole_coupling_size_MHz": 29.2, "highest_NQR_line_MHz": 14.7}, "Ba2": {"Vzz_1e21_V_per_m2": -5.48, "asymmetry": 0.2, "isotope": "137Ba", "quadrupole_coupling_size_MHz": 31.3, "highest_NQR_line_MHz": 15.7}, "Bi1": {"Vzz_1e21_V_per_m2": 6.13, "asymmetry": 0.0, "Vzz_axis": "along c", "isotope": "209Bi", "quadrupole_coupling_size_MHz": 62.6, "highest_NQR_line_MHz": 10.4}, "Bi2": {"Vzz_1e21_V_per_m2": -5.94, "asymmetry": 0.92, "Vzz_axis": "at 34° to its shortest bond (to Ba)", "isotope": "209Bi", "quadrupole_coupling_size_MHz": 60.7, "highest_NQR_line_MHz": 9.39}, "Sb": {"Vzz_1e21_V_per_m2": 3.32, "asymmetry": 0.0, "isotope": "121Sb", "quadrupole_coupling_size_MHz": 43.5, "highest_NQR_line_MHz": 13.1}}}, "ground_state": {"method": "r²SCAN+rVV10", "program": "dft", "energy_above_hull_meV_per_atom": 23, "magnetic_order": "none"}, "notes_on_the_results": {"notes": ["By Löwdin's projections, Bi1's p orbital along the axis of Vzz holds 1.27 electrons, and the two across it 1.27 each on average; Bi2's p orbital along the axis of Vzz holds 1.28 electrons, and the two across it 1.27 each on average. These counts move charge from anions to cations, so they compare only between sites with like neighbours, and to about 0.03 electron. In our tests an imbalance of under 0.2 electron followed the gradient poorly.", "At Ba1, Ba2 and Sb, a coarser mesh of k-points may change the gradient by up to a quarter, or by 0.04 × 10²¹ V/m² where it is small.", "Where the asymmetry is near 1, Vzz's sign and axis say little.", "The remaining notes are on the crystal's structure and ground state.", "The ground state's Fermi level lies about 0.5 eV below a gap of about 1.1 eV, with 2 holes between them for every 14 atoms.", "Spin–orbit coupling takes the ground state's density of states at the Fermi level from 1.05 to 0.56 per eV per atom. So large a change may come from a sharp peak, and is then unreliable."]}, "run_times": {"this_property": ["r²SCAN+rVV10 single point with electric field gradients, 2 runs (14 atoms, 800 eV cutoff): 70 s (192 k-points) and 1.8 min (7×7×7 k-mesh) on 16 vCPUs (AMD EPYC).", "r²SCAN+rVV10 single point (14 atoms, 192 k-points): 38 s on 16 vCPUs (AMD EPYC).", "Together these used 58 vCPU-minutes."]}}